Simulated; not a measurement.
{"formula": "AgCu3Ni4O12", "space_group": "Im-3", "property": "magnetic ground state among collinear orders", "method": {"name": "r²SCAN+U (U = 2.4 eV on Ni)", "program": "dft", "known_error": "On oxides and halides with a U in our tests, it told rightly whether a magnet has a net moment or is an antiferromagnet in 158 of 184, missed measured ordered moments by 0.3 μB on average, and gave an order to 10 of 11 that really have none. Its competing phases and elements may have used any of our builds. Put on one zero, their energies agreed within 0.13 meV per atom in nine of ten, but about one magnetic run in fifty ended in another state."}, "notes": ["The moments are spins alone, and a site's is that within a sphere whose radius is about 0.4 of its atom's shortest bond.", "The polarisation is averaged over about 0.1 eV.", "r²SCAN binds monovalent Cu in oxides too weakly against divalent Cu and the metal, by about 0.1 eV for each Cu atom in our test against measurement. So it makes Cu₂O unstable against CuO and Cu, though the real one is stable."], "caution": "Some of these results are doubtful; see the notes after them.", "values": {"magnetic_order": "ferrimagnetic", "kind_of_order_is_decided_in_this_method": true, "net_moment_μB_per_formula_unit": 2.0, "magnetisation_T": 0.13, "site_moments_μB": {"Ag": -0.29, "Ni": 1.12, "O": -0.19}, "spin_polarisation_at_fermi_level_percent": 100, "whole_band_gap_of_the_insulating_spin_eV": 1.03, "list_of_orders": [{"order": "parallel spins on Ni with Ag opposed", "energy_meV_per_magnetic_atom": 0}, {"order": "spins opposed in 1/3 of the Ni–Ni pairs at 3.59 Å and half at 5.08 Å", "energy_meV_per_magnetic_atom": 97}, {"order": "spins opposed in 1/3 of the Ni–Ni pairs at 3.59 Å and 2/3 at 5.08 Å", "energy_meV_per_magnetic_atom": 116}, {"order": "spins opposed in half of the Ni–Ni pairs at 3.59 Å and half at 5.08 Å", "energy_meV_per_magnetic_atom": 146}, {"order": "spins opposed in all of the Ni–Ni pairs at 3.59 Å and none at 5.08 Å", "energy_meV_per_magnetic_atom": 326}]}, "structure": {"cell": {"a": 7.185}, "sites": [["Ag", "2a", 0, 0, 0], ["Cu", "6b", 0, 0.5, 0.5], ["Ni", "8c", 0.25, 0.25, 0.25], ["O", "24g", 0, 0.1746, 0.3144]], "relaxed_in": "r²SCAN+U (U = 2.4 eV on Ni)", "starting_structure": "a calculated one from the Open Quantum Materials Database"}, "ground_state": {"method": "r²SCAN+U", "program": "dft", "energy_above_hull_meV_per_atom": 96}, "notes_on_the_results": {"notes": ["By their coarse meshes of k-points, the list's energies can be several meV off.", "This is the lowest state found from 22 collinear starts. The list's distances and energies, per Ni, are from rougher runs with fewer k-points, on the structure relaxed from parallel spins. With the two compared states relaxed and with the full k-points, the best other state whose large spins aren't parallel lies 84 meV per Ni higher. The list leaves out further states, from +228 up.", "The electrons with a U may settle in several states, and this is the lowest that a search found in this cell. A run that starts from free atoms' orbitals, with high parallel spins, ends instead in another metallic state. That lies 8 meV per atom above the lowest state that a search of the orbitals finds, with both on a starting guess that a learned potential had relaxed and DFT hadn't.", "It is a half-metal, with its gap in the minority spin.", "The crystal comes out as a metal with its U, which suits insulators: a U favours moments, and an order of charges or orbitals that would open a gap can be missed."]}}